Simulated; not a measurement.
{"formula": "InGeF3", "space_group": "P2_1", "property": "electric field gradients and quadrupole couplings", "method": {"name": "r²SCAN+rVV10", "program": "dft", "known_error": "In our tests on 74 crystals, 83 quadrupole couplings of various elements lay typically 10% from the measured ones, and within 25% four times in five, though small ones can be far off."}, "notes": ["The gradients are for atoms at rest. Vzz is the tensor's principal value of largest size. A coupling is the size of eQVzz/h, for the isotope's tabulated quadrupole moment Q (Stone, IAEA, INDC(NDS)-0833, 2021). A site's number counts its element's sites in the structure's order.", "Spin–orbit coupling is left out, which can move the gradients at and beside In. In our tests it moved some heavy elements' by next to nothing, and Bi's in Bi₂Se₃ by over half.", "The remaining notes are on the crystal's structure and ground state.", "The gap of a halide in r²SCAN+rVV10 is typically 25 to 35% too narrow, by our tests."], "caution": "The crystal's structure or ground state is in some doubt; see the notes after the results.", "structure": {"cell": {"a": 4.71, "b": 8.016, "c": 4.832, "beta": 100.68}, "sites": [["In", "2a", 0.032, 0, 0.4898], ["Ge", "2a", 0.4434, 0.2398, 0.9621], ["F", "2a", 0.4152, 0.0698, 1.2183], ["F", "2a", 0.1587, 0.7273, 0.9549], ["F", "2a", 0.4455, 0.3932, 1.2447]], "relaxed_in": "r²SCAN+rVV10", "starting_structure": "a calculated one from the Alexandria database"}, "values": {"sites": {"In": {"Vzz_1e21_V_per_m2": -4.04, "asymmetry": 0.66, "Vzz_axis": "at 32° to its shortest bond (to F)", "isotope": "115In", "quadrupole_coupling_size_MHz": 75.5, "highest_NQR_line_MHz": 12.1}, "Ge": {"Vzz_1e21_V_per_m2": -19.0, "asymmetry": 0.07, "isotope": "73Ge", "quadrupole_coupling_size_MHz": 90.1, "highest_NQR_line_MHz": 15.0}, "F1": {"Vzz_1e21_V_per_m2": 10.0, "asymmetry": 0.23}, "F2": {"Vzz_1e21_V_per_m2": 10.0, "asymmetry": 0.1}, "F3": {"Vzz_1e21_V_per_m2": 10.4, "asymmetry": 0.21}}}, "ground_state": {"method": "r²SCAN+rVV10", "program": "dft", "energy_above_hull_meV_per_atom": 220, "magnetic_order": "none"}, "notes_on_the_results": {"notes": ["By Löwdin's projections, In's p orbital along the axis of Vzz holds 0.27 electrons, and the two across it 0.21 each on average. These counts move charge from anions to cations, so they compare only between sites with like neighbours, and to about 0.03 electron. In our tests an imbalance of under 0.2 electron followed the gradient poorly.", "The remaining notes are on the crystal's structure and ground state.", "The crystal's relaxation moved far from the starting structure.", "Another structure of this formula, one built by analogy in space group P2_1/m, lies 12 meV per atom below the crystal."]}, "run_times": {"this_property": ["r²SCAN+rVV10 single point with electric field gradients (10 atoms, 216 k-points): 22 s on 4 vCPUs (AMD EPYC).", "r²SCAN+rVV10 single point (10 atoms, 216 k-points): 24 s on 4 vCPUs (AMD EPYC).", "Together these used 3.1 vCPU-minutes."]}}